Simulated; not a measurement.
{"formula": "La2Mg3Ga2", "space_group": "C2/m", "property": "Bader charges", "method": {"name": "r²SCAN, with Bader's analysis of the density", "program": "our DFT code", "known_error": "In our tests on over 100 crystals, our DFT code's and VASP's mean charges of an element differed by 0.01 e in the median, and by about 0.3 e at most, in perchlorates, where our DFT code's match a calculation with all the electrons."}, "notes": ["Sites are numbered by element in the order of the structure's list, and are given only where an element's atoms differ by 0.05 e or more.", "A Bader charge is not an oxidation state: in a salt it's usually smaller, and in an alloy it also counts how the atoms share the space.", "Our own script averages the atoms' charges, and gives any maximum of the density on a bond between two like atoms of a non-metal or metalloid to those atoms.", "Electrons between the atoms, as in an electride, count as an atom's unless the density has a maximum there."], "structure": {"cell": {"a": 11.015, "b": 4.598, "c": 7.202, "beta": 101.61}, "sites": [["La", "4i", 0.3822, 0, 0.6261], ["Mg", "2a", 0, 0, 0], ["Mg", "4i", 0.3109, 0, 0.1215], ["Ga", "4i", 0.0993, 0, 0.6767]], "relaxed_in": "r²SCAN", "starting_structure": "a calculated one from the Alexandria database"}, "values": {"mean_charges_e": {"La": 1.15, "Mg": 0.81, "Ga": -2.36}, "charges_of_unlike_sites_e": {"Mg1": 0.87, "Mg2": 0.77}, "mean_basin_volumes_Å3": {"La": 26.8, "Mg": 15.6, "Ga": 39.1}}, "ground_state": {"method": "r²SCAN", "program": "our DFT code", "energy_above_hull_meV_per_atom": 83, "magnetic_order": "none"}, "run_times": {"this_property": ["Our DFT code, r²SCAN single point with Bader charges (7 atoms, 576 k-points): 16 s on 16 vCPUs (AMD EPYC)."]}}